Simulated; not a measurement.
{"formula": "SrVAsO6", "space_group": "P-31c", "property": "electric field gradients and quadrupole couplings", "method": {"name": "r²SCAN", "program": "dft", "known_error": "In our tests on 74 crystals, 83 quadrupole couplings of various elements lay typically 10% from the measured ones, and within 25% four times in five, though small ones can be far off."}, "notes": ["The gradients are for atoms at rest. Vzz is the tensor's principal value of largest size. A coupling is the size of eQVzz/h, for the isotope's tabulated quadrupole moment Q (Stone, IAEA, INDC(NDS)-0833, 2021).", "The remaining notes are on the crystal's structure and ground state.", "The gap in r²SCAN is typically 20 to 30% too narrow, by our tests."], "values": {"sites": {"Sr": {"Vzz_1e21_V_per_m2": -5.05, "asymmetry": 0.0, "isotope": "87Sr", "quadrupole_coupling_size_MHz": 37.3, "highest_NQR_line_MHz": 6.21}, "V": {"Vzz_1e21_V_per_m2": 1.04, "asymmetry": 0.0, "isotope": "51V", "quadrupole_coupling_size_MHz": 1.3, "highest_NQR_line_MHz": 0.279}, "As": {"Vzz_1e21_V_per_m2": -0.65, "asymmetry": 0.0, "Vzz_axis": "along c", "isotope": "75As", "quadrupole_coupling_size_MHz": 4.87, "highest_NQR_line_MHz": 2.44}, "O": {"Vzz_1e21_V_per_m2": 6.96, "asymmetry": 0.37, "isotope": "17O", "quadrupole_coupling_size_MHz": 4.31, "highest_NQR_line_MHz": 1.26}}}, "structure": {"cell": {"a": 4.949, "c": 10.742}, "sites": [["Sr", "2b", 0, 0, 0], ["V", "2c", "1/3", "2/3", 0.25], ["As", "2d", "2/3", "1/3", 0.25], ["O", "12i", 0.0063, 0.3917, 0.653]], "relaxed_in": "r²SCAN", "starting_structure": "a calculated one from the Alexandria database"}, "ground_state": {"method": "r²SCAN", "program": "dft", "energy_above_hull_meV_per_atom": 58, "magnetic_order": "none"}, "notes_on_the_results": {"notes": ["By Löwdin's projections, As's p orbital along the axis of Vzz holds 0.65 electrons, and the two across it 0.66 each on average. These counts move charge from anions to cations, so they compare only between sites with like neighbours, and to about 0.03 electron. In our tests an imbalance of under 0.2 electron followed the gradient poorly."]}, "run_times": {"this_property": ["r²SCAN single point with electric field gradients (18 atoms, 256 k-points): 11 s on 4 vCPUs (AMD EPYC).", "r²SCAN single point (18 atoms, 256 k-points): 18 s on 4 vCPUs (AMD EPYC).", "Together these used 1.9 vCPU-minutes."]}}